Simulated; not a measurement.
{"formula": "SbAsO3", "space_group": "P2_1/c", "property": "point defect", "of": {"defect": "interstitial H"}, "method": {"name": "DD-RSH-CAM supercell at one k-point, with the atoms held where r²SCAN+rVV10 left them after a search in PBEsol, and corrected for its size", "program": "VASP 6.6.1, with our DFT code for the band gap and the permittivities, and pydefect 0.10.1 for the correction", "known_error": "Hydrogen's levels were 0.13 eV from measured ones on average in eight semiconductors, though in wide gaps it came out deep where a shallow state is also seen."}, "notes": ["Charges from +1 to −1 were calculated, in a supercell of 80 atoms whose images lie 10.2 Å apart. There, at one mean-value k-point, away from Γ, VASP relaxed eleven defect structures with PBEsol, and then, with r²SCAN+rVV10, the best at each charge that the defect held. A relaxation stops, often at its first step in the second functional, once it is predicted to gain under 4 meV more in the first or 8 meV in the second, and that gain is counted. One that runs out of steps may have up to 50 meV left. The size correction (after Kumagai and Oba) uses a static permittivity of 7.3 to 11.3 by axis.", "Only its likeliest places were calculated, so a lower one may have been missed. Only the nearest neighbours are listed, so longer bonds may be left out.", "The remaining notes are on the crystal's structure and ground state.", "The gap in r²SCAN+rVV10 is typically 20 to 30% too narrow, by our tests."], "caution": "Some of these results are doubtful; see the notes after them.", "values": {"host_band_gap_eV": 5.39, "stable_charges": [1, 0, -1], "transition_levels": [{"charges": "+1/0", "above_valence_band_eV": 3.79, "below_conduction_band_eV": 1.59}, {"charges": "0/-1", "above_valence_band_eV": 3.85, "below_conduction_band_eV": 1.54}]}, "structure": {"cell": {"a": 4.553, "b": 13, "c": 6.735, "beta": 127.26}, "sites": [["Sb", "4e", 0.1846, 0.1444, 0.1772], ["As", "4e", 0.2801, 0.094, 0.7442], ["O", "4e", 0.0162, 0.5935, 0.6658], ["O", "4e", 0.1369, 0.2102, 0.5687], ["O", "4e", 0.3452, 0.6396, 0.4526]], "relaxed_in": "r²SCAN+rVV10", "starting_structure": "a measured one from the Crystallography Open Database"}, "ground_state": {"method": "r²SCAN+rVV10", "program": "our DFT code", "energy_above_hull_meV_per_atom": 0, "magnetic_order": "none"}, "notes_on_the_results": {"notes": ["VASP then ran DD-RSH-CAM on three of the defect's structures and on the perfect cell, with the atoms held. Those are the states that were stable in r²SCAN or might become so, and the hybrid hasn't tested any other charge. The valence-band top is the perfect cell's highest level, moved by r²SCAN's step from its k-point to the true top, and the gap of 5.4 eV is DD-RSH-CAM's by our DFT code. These values leave out spin–orbit coupling, which narrows the ground state's gap by 0.03 eV. DD-RSH-CAM's share of exact exchange falls from 100% at short range to 23% at long range, which is the inverse of the crystal's electronic permittivity, and is half way between at 0.4 Å.", "As the Fermi level rises through the gap, the defect's charge goes from +1 to 0, then −1. (+1/0) lies 3.79 eV above the valence-band top and 1.59 eV below the conduction-band bottom. (0/−1) lies 3.85 eV above the valence-band top and 1.54 eV below the conduction-band bottom.", "Counting from the valence-band top, the study from r²SCAN+rVV10's energies, in HSE06's gap of 4.5 eV, has (+1/−1) at 3.06 eV. That puts (+1/−1) 1.44 eV below HSE06's conduction-band bottom.", "At a charge of +1, it has 1 O at 0.99 Å. At a charge of 0, with one unpaired electron and 67% of the atoms' spin on one As, it has 1 O at 0.98 Å. At a charge of −1, it has 1 Sb at 1.73 Å, and one O atom has moved 0.7 Å away from it.", "At a charge of −1, DD-RSH-CAM leaves a force of 1.2 eV/Å, net of any in the perfect cell, on an atom, so that state might gain up to some tenths of an eV by relaxing.", "The charge 0 is stable by only 0.03 eV, which is within this method's error, so it may not be stable at all. In our tests on nine oxides of Zn, Cd or main-group metals, DD-RSH-CAM's gap was always wider than the measured one, by 0.7 eV on average. So this gap may be too wide, and levels may lie nearer one edge or both than is given."]}, "run_times": {"this_property": ["Our DFT code, r²SCAN DFPT permittivity and Born charges with their ground state (20 atoms, 30 k-points, further k-points of its own for the field's response): 19 s on 16 vCPUs (AMD EPYC).", "Our DFT code, RPA@r²SCAN dielectric matrix at one q-point with its ground state (20 atoms, 4 k-points, 1,324 empty bands, 150 eV screening cutoff): 49 s on 16 vCPUs (AMD EPYC).", "Our DFT code, DD-RSH-CAM single point (20 atoms, 16 k-points): 73 s on 16 vCPUs (AMD EPYC).", "Our DFT code, DD-RSH-CAM's screened stand-in single point with band energies (20 atoms, 16 k-points, bands at 3 k-points): 1.9 min on 16 vCPUs (AMD EPYC).", "Our DFT code, r²SCAN single point (20 atoms, 30 k-points): 13 s on 4 vCPUs (AMD EPYC).", "Our DFT code, r²SCAN single point (20 atoms, 112 k-points): 9 s on 16 vCPUs (AMD EPYC).", "Our DFT code, r²SCAN single point with band energies, 2 runs (20 atoms, 30 k-points): 9 s (bands at 48 k-points) and 10 s (bands at 83 k-points) on 16 vCPUs (AMD EPYC).", "Our DFT code, r²SCAN single point with band energies, 2 runs (20 atoms): 17 s (30 k-points, bands at 20 k-points) and 18 s (72 k-points, bands at 4 k-points) on 4 vCPUs (AMD EPYC).", "Our DFT code, HSE06 single point with band energies (20 atoms, 16 k-points, bands at 3 k-points): 73 s on 16 vCPUs (AMD EPYC).", "Our DFT code, r²SCAN DFPT Γ-point phonons, permittivity and Born charges with their ground state (20 atoms, 30 k-points, further k-points of its own for the field's response): 62 s on 16 vCPUs (AMD EPYC).", "pydefect, finite-size charge corrections, 13 runs: 2 to 3 s each on 4 vCPUs (AMD EPYC), summing to 28 s.", "Its runs, timed or not, include those on the perfect crystal, and the semilocal search for the defect's structures."]}}